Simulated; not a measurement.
{"formula": "CsSmTiS4", "space_group": "P2_1/m", "property": "refractive index and optical absorption", "method": {"name": "r²SCAN+rVV10 by independent particles, moved to HSE06's gap, without excitons, local fields, phonons or spin–orbit coupling", "program": "our DFT code", "known_error": "We have no test with 4f electrons held in the core, and in our tests on 54 other crystals with direct gaps over 1.2 eV, it missed the refractive index measured below the gap by 3% on average."}, "notes": ["The 4f electrons of Sm are held in the core, so every transition from or to them is missing, and the real crystal can absorb light below these onsets.", "The onsets share the error of HSE06's gap. In our tests on six semiconductors with 4f electrons in the core, HSE06's gap was narrower than the measured one, mostly an edge of absorption, by 0.35 eV on average and by up to 0.6.", "Coordinates of k are in the reciprocal axes of the conventional cell.", "The remaining notes are on the crystal's structure and ground state.", "Sm is calculated as trivalent, with its 4f electrons held in the core, so their moment and levels are left out. Its PAW file is pslibrary's, regenerated with an added f projector that was set by agreement with VASP.", "Sm's empty 4f level may really lie below the conduction band, and narrow the gap.", "The gap in r²SCAN+rVV10 is usually too narrow, unless a real 4f level lies inside it."], "structure": {"cell": {"a": 6.624, "b": 6.739, "c": 9.445, "beta": 109.36}, "sites": [["Cs", "2e", 0.2312, 0.25, 0.4402], ["Sm", "2e", 0.2802, 0.25, 0.9549], ["Ti", "2e", 0.7207, 0.25, 0.8329], ["S", "2e", 0.9236, 0.25, 0.6852], ["S", "2e", 0.9345, 0.25, 0.0695], ["S", "4f", 0.487, 0.5052, 0.8009]], "relaxed_in": "r²SCAN+rVV10", "starting_structure": "a calculated one from the Alexandria database"}, "values": {"refractive_index_at_long_wavelengths": 2.27, "electronic_permittivity": 5.15, "refractive_index_at_589_nm": 2.41, "refractive_index_at_589_nm_by_polarisation": {"perpendicular to the ab plane": 2.35, "along b": 2.4, "along a": 2.49}, "birefringence_at_long_wavelengths": 0.103, "birefringence_at_589_nm": 0.14, "abbe_number": 11, "onset_of_direct_absorption_at_1_per_μm_eV": 3.26, "onset_above_band_gap_eV": 0.15, "onset_of_direct_absorption_at_10_per_μm_eV": 3.44, "direct_absorption_at_589_nm_per_μm": 0, "efficiency_of_an_ideal_solar_cell_0.5_μm_thick_by_direct_absorption_percent": 2.5}, "ground_state": {"method": "r²SCAN+rVV10", "program": "our DFT code", "energy_above_hull_meV_per_atom": 21, "magnetic_order_without_4f_moments": "none"}, "notes_on_the_results": {"notes": ["Every transition is moved up by 0.65 eV, which makes the least direct gap 3.13 eV, as in HSE06. The band gap in HSE06 is 3.10 eV, and without phonons nothing is absorbed between the two.", "The transition across r²SCAN+rVV10's least direct gap, at a point near k = (0.33, 0, 0), is forbidden or nearly so: its Kane energy 2|p|²/m is under 0.01 eV. The first transition at that point whose mean Kane energy is 1 eV or more lies 0.79 eV higher.", "Some polarisation reaches 1 per μm at 3.24 eV, and at 3.58 eV all of them do, a spread of 0.35 eV. The first polarisation lies along b and the last at 42° from c, 90° apart.", "Up to 10 eV, the mean ε₂, smoothed by 0.1 eV, has peaks of 6.5 at 4.2 eV, 7.2 at 4.8 eV, 5.5 at 5.9 eV and 5.3 at 6.7 eV.", "Sunlight (AM1.5G) offers 1.3 mA/cm² above the band gap of 3.10 eV, of which a film 500 nm thick on a mirror, with no reflection at its front, absorbs 1.0. With only the radiative loss of a perfect absorber with that gap, a film's efficiency would be 2.5%."]}, "run_times": {"this_property": ["Our DFT code, HSE06 single point with band energies (14 atoms, 24 k-points, bands at 8 k-points): 3.2 min on 16 vCPUs (Intel Xeon).", "Our DFT code, r²SCAN+rVV10 single point with independent-particle optics (14 atoms, 54 k-points, 147 bands, k·p interpolation between the k-points): 1.7 min on 4 vCPUs (Intel Xeon).", "Our DFT code, r²SCAN+rVV10 single point with independent-particle optics (14 atoms, 54 k-points, 1 k-point for the optics, 46 empty bands): 47 s on 4 vCPUs (Intel Xeon).", "Together these used 62 vCPU-minutes."]}}